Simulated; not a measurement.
{"formula": "Li3SrOsN3", "space_group": "R-3", "property": "orbital make-up of the electronic states", "method": {"name": "r²SCAN, with Löwdin's projections of the states", "program": "our DFT code", "known_error": "In our tests on 61 crystals, our DFT code and VASP agreed within 0.05 eV on a centre and 1 point on a share nine times in ten, but another choice of orbitals often changes a share by 10 to 60% of itself, and typically moves a centre by 0.1 eV, or by 0.3 for an early metal's d and 0.7 for a metal's p."}, "notes": ["Our DFT code projects the states on free atoms' orbitals, made orthogonal by Löwdin's method, and our own script averages over energy, so counts and shares are approximate.", "A shell's centre is the mean energy of the middle 80% of its filled states, over all its element's atoms, and its marks are the means around their 10% and 90% points. Its count includes its share of the bonds, so a formally empty shell has one too.", "What a shell has below the lowest energy that is counted, as in the 2s bands of N, O and F, is left out, so its count can be short.", "Energies are from the valence-band top, and states are counted down to −12 eV. A shell may have gaps between its marks, so its centre is a mean and needn't be a level. Weight in a distant band can pull a mark far out, and the centre too.", "The shares of the highest filled and the lowest empty state are means over any states that are degenerate with them. Those within 0.3 eV can differ, since a flatter band nearby can outweigh that state.", "The rest of the states lies in shells that aren't named, such as most elements' outer s, or in no orbital, as between the atoms. Most metals' empty p shells aren't projected on, so their neighbours' counts and shares take in part of that weight.", "The empty d shell of Sr is projected on for the shares, and not for the counts.", "The d shell of Sr is wide enough to take in part of the neighbours' states, so its weight in the filled states can be too high.", "These states are calculated without spin–orbit coupling, which would split Os 5d.", "The remaining notes are on the crystal's structure and ground state.", "The magnetic orders were compared without spin–orbit coupling, which is strong on Os, and can change which is lowest.", "r²SCAN can choose the wrong magnetic order, or give one to a crystal that really has none."], "caution": "The crystal's structure or ground state is in some doubt; see the notes after the results.", "values": {"filled_shells": {"Os 5d": {"electrons_per_atom": 6.0, "centre_eV": -5.6, "lower_mark_eV": -6.8, "upper_mark_eV": -1.1}, "N 2p": {"electrons_per_atom": 4.5, "centre_eV": -4.52, "lower_mark_eV": -6.5, "upper_mark_eV": -2.0}}, "shares_within_0.3_eV_of_the_valence_band_top_percent": {"Os 5d": 48, "N 2p": 41, "Sr 4d": 4, "the rest": 7}, "shares_within_0.3_eV_of_the_conduction_band_bottom_percent": {"Os 5d": 41, "N 2p": 31, "Sr 4d": 16, "the rest": 11}, "shares_of_the_highest_filled_state_percent": {"Os 5d": 47, "N 2p": 43, "Sr 4d": 4, "the rest": 5}, "shares_of_the_lowest_empty_state_percent": {"Os 5d": 41, "N 2p": 32, "Sr 4d": 15, "the rest": 12}}, "structure": {"cell": {"a": 5.874, "c": 19.557}, "sites": [["Li", "18f", 0.0246, 0.3934, 0.3686], ["Sr", "6c", 0, 0, 0.1624], ["Os", "6c", 0, 0, 0.4387], ["N", "18f", 0.0041, 0.3072, 0.5935]], "relaxed_in": "r²SCAN", "starting_structure": "a calculated one, made by putting other elements into a structure from the Materials Project or the Crystallography Open Database and relaxing it with the learned potential PET-OMat"}, "ground_state": {"method": "r²SCAN", "program": "our DFT code", "energy_above_hull_meV_per_atom": 20, "magnetic_order": "antiferromagnetic"}, "notes_on_the_results": {"notes": ["The remaining notes are on the crystal's structure and ground state.", "Calculated moments can open a gap as narrow as this crystal's in one that is really a metal, as r²SCAN's do in TaSe₂, though a real gap may also be wider."]}, "run_times": {"this_property": ["Our DFT code, r²SCAN single point with density of states, 2 runs (32 atoms, 80 k-points, 480-point k-mesh for the density of states, spin-polarised): 4.3 to 5.5 min each on 16 vCPUs (Intel Xeon).", "Of these, the runs added for the analysis of the shells (methods run: r²SCAN) used 69 vCPU-minutes.", "Of these, the runs added for the analysis of the band edges (methods run: r²SCAN) used 87 vCPU-minutes.", "A calculation may also rest on runs that weren't added for it."]}}